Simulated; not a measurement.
{"material": "amorphous SiO₂/largely crystalline HfO₂ with an oxide layer of 75% Ga and 25% Pr", "family": "dipole layers between amorphous silica and largely crystalline hafnia", "design": {"dopant": "Ga", "codopant": "Pr", "share": 25}, "added_cations_1e14_per_cm2": {"Ga": 5.44, "Pr": 1.81}, "method": "Learned potentials made this structure. NEP89 quenched the two films, and PET-MAD relaxed them, and then, with every mass set to 25 u, melted the middle of the stack at 5000 K, held it at 3200 K for 4.5 ps, cooled it to 1400 K in 9 ps and then to 100 K, and relaxed it. r²SCAN in our DFT code at 500 eV (PAW, Γ point, dipole correction) then relaxed it for up to 12 steps, towards 0.12 eV/Å. Atoms tagged 0 stayed where the potentials put them, and those tagged 2 moved as one body. The undoped stacks' and crystalline oxides' values were calculated beforehand in our DFT code, with the same PAW files. A threshold shift is the vacuum step of a blank, which is the same stack with a layer of HfO₂, less this stack's. The learned potential is poor for open 4f shells, so it melted La in place of Pr, and only the DFT relaxation tells the two apart. There Pr is trivalent, with its 4f electrons held in the core, so their levels are left out of the gap.", "check_against_measurements": "This method missed its check: for six elements, differences between mean shifts were 0.32 V off, where 0.25 was allowed and predicting no change gives 0.44. That supports a large change's direction, and not its size. The other quantities are unchecked. No measured shift was compared for Ga. No measured shift was compared for Pr.", "limits": "There is no silicon channel, gate metal or fixed charge, and the layer was put at the interface by hand. The potentials have no explicit long-range electrostatics. PET-MAD's energies favour large dipoles more than r²SCAN's do, so it probably exaggerates differences between layers. The slab's free faces can set its gap. The melt's height is fixed by an assumed volume for each oxide, which the added thickness mostly repeats.", "note": "This is one small glass. Its step scatters from glass to glass by 0.6 to 1.2 V, depending on the layer, so only the mean of many is a prediction. A state's shares are as our DFT code divides it among the atoms, and another division would give other shares.", "caution": "Some of these results are doubtful; see the notes after them.", "zero_of_the_shifts": "The blank only adds HfO₂ to HfO₂, which should shift nothing, yet its vacuum step lies 0.26 ± 0.05 V from that of the stack with no layer, for an unknown cause. So the zero of these shifts is unsure by about that much, and those from the blank were mostly more negative than the measured ones. This layer's mean shift is negative from the blank and positive from the stack with no layer, so the calculation doesn't show which way it moves a threshold.", "threshold_shift_of_all_cells_V": {"mean": -0.034, "standard_error": 0.068, "cells": 127, "mean_from_the_stack_with_no_layer": 0.227}, "r2SCAN": {"vacuum_step_hafnia_less_silica_eV": -1.217, "slab_gap_eV": 3.812, "highest_filled_state_shares": {"Si": 0.0, "O": 0.95, "Hf": 0.04, "Ga": 0.01, "Pr": 0.0}, "lowest_empty_state_shares": {"Si": 0.01, "O": 0.58, "Hf": 0.14, "Ga": 0.23, "Pr": 0.02}, "threshold_shift_V": 0.365, "largest_force_left_eV_per_angstrom": 0.046, "dopants": {"Ga": {"effective_coordination_number": 3.91, "oxygen_bond_angstrom": 1.85, "share_of_its_oxygens_on_Si": 0.2, "share_of_its_oxygens_on_Hf": 0.7}, "Pr": {"effective_coordination_number": 4.8, "oxygen_bond_angstrom": 2.375, "share_of_its_oxygens_on_Si": 0.18, "share_of_its_oxygens_on_Hf": 0.73}}, "Si_O_Si_bridges": 45, "oxygens_on_one_Si": 6, "O_O_bonds": 0}, "structure_from_the_learned_potentials": {"cell_angstrom": [10.5, 10.5, 29.0], "elements": "Si O Si O O O O O O Si O O O O Si Si O Si O Si O O O O Si O Si Si O O Si O O Si Si Si O O O Si O Si O O O Si Si Si Si O O O O O O O O O O O Si Si O O Si O O Si O O O O O O O Hf Hf O O Hf O O O Hf O O Hf O Hf O O Hf O Hf O O Hf Hf O O Hf O O Hf O O O O Hf Hf Hf O O O O O Hf O Hf O O O O O O O O Hf Hf O O O Hf Hf Hf O O O O O O Hf Hf O O O Ga O Ga Pr Ga Ga O Ga O O Pr Ga O O O O O O", "tags": "00010100001101010001111001111001111101100101001000011001000111011110001111212111112121212121211111221211212122221112212222211211122122121222122211111111111111111111", "positions_angstrom": [[9.522, 5.212, 6.534], [1.116, 10.161, 7.745], [8.882, 2.516, 6.528], [2.072, 9.584, 11.995], [2.77, 6.05, 5.702], [8.253, 3.253, 12.673], [8.828, 3.955, 5.751], [6.67, 3.954, 9.1], [2.35, 8.626, 5.82], [1.227, 9.735, 6.155], [0.97, 10.102, 14.342], [9.614, 5.529, 12.645], [7.623, 1.512, 6.26], [4.578, 8.387, 10.116], [9.323, 7.994, 6.474], [3.415, 4.394, 9.279], [2.025, 3.406, 5.44], [4.542, 7.228, 8.985], [2.175, 1.933, 7.49], [2.891, 0.279, 11.254], [6.725, 10.114, 10.511], [0.759, 1.834, 9.636], [2.302, 1.734, 11.745], [5.944, 7.46, 8.166], [6.15, 8.318, 6.786], [4.446, 0.043, 11.613], [9.814, 7.103, 12.332], [9.602, 8.022, 9.55], [2.762, 0.243, 9.639], [8.635, 5.38, 7.902], [1.447, 2.0, 6.033], [7.964, 8.023, 9.609], [7.046, 1.107, 13.534], [6.945, 7.838, 13.381], [9.352, 4.121, 11.868], [1.37, 2.766, 10.835], [1.71, 0.561, 5.312], [4.316, 3.094, 9.612], [5.917, 8.419, 12.306], [3.375, 7.465, 6.27], [9.518, 6.581, 5.692], [6.798, 2.462, 12.678], [7.717, 8.217, 6.366], [4.227, 5.77, 9.644], [3.365, 7.484, 7.896], [2.111, 4.739, 6.416], [1.691, 8.937, 13.429], [8.258, 4.146, 8.877], [6.875, 0.624, 7.427], [3.033, 4.495, 7.711], [9.944, 7.774, 7.98], [0.149, 2.469, 14.594], [0.226, 3.284, 11.818], [5.924, 9.937, 6.879], [8.842, 2.826, 8.125], [9.636, 9.62, 10.072], [4.935, 7.755, 5.815], [0.576, 4.932, 6.914], [10.242, 9.147, 5.786], [0.498, 7.781, 13.244], [8.023, 9.671, 9.688], [5.856, 2.646, 9.601], [5.98, 1.523, 8.419], [10.247, 7.159, 10.747], [5.42, 9.345, 11.116], [8.908, 4.391, 10.333], [8.485, 7.934, 12.8], [1.67, 0.915, 8.642], [10.326, 1.927, 6.156], [8.086, 10.448, 8.272], [2.116, 4.08, 10.217], [2.839, 8.271, 14.308], [8.488, 1.192, 20.024], [4.726, 3.908, 16.471], [1.411, 4.684, 23.683], [1.215, 5.487, 18.087], [8.416, 6.129, 22.153], [5.248, 0.626, 16.123], [8.36, 9.068, 19.569], [10.07, 7.908, 19.645], [1.256, 6.338, 19.95], [1.407, 1.166, 19.876], [6.66, 2.293, 21.677], [10.127, 2.71, 19.446], [1.405, 2.24, 23.621], [7.626, 4.682, 15.87], [3.16, 3.536, 23.26], [8.249, 0.275, 16.088], [6.661, 3.543, 23.264], [1.572, 3.681, 19.11], [4.914, 9.934, 23.68], [3.187, 2.494, 19.57], [10.158, 7.536, 21.662], [3.232, 7.766, 19.575], [8.571, 3.724, 19.965], [10.382, 9.537, 17.999], [8.368, 0.127, 18.182], [4.922, 0.017, 18.244], [6.664, 10.263, 21.867], [8.417, 9.941, 23.678], [6.837, 2.77, 19.632], [3.164, 5.007, 21.868], [3.191, 6.169, 18.246], [6.693, 7.859, 19.622], [10.161, 10.262, 21.856], [9.998, 4.289, 17.648], [3.159, 2.286, 21.672], [9.68, 1.67, 17.824], [4.914, 0.877, 22.158], [10.164, 8.79, 23.246], [1.412, 0.874, 22.145], [10.153, 2.29, 21.666], [4.75, 1.088, 20.025], [4.938, 8.938, 19.682], [8.416, 6.552, 19.982], [8.412, 2.248, 23.629], [4.914, 6.125, 22.156], [6.612, 6.354, 13.793], [3.166, 8.788, 23.25], [6.674, 7.541, 21.671], [3.168, 7.534, 21.667], [3.166, 10.259, 21.859], [4.908, 4.686, 23.688], [6.87, 4.255, 18.277], [6.663, 1.309, 18.254], [1.414, 7.493, 23.615], [6.577, 6.665, 18.011], [8.335, 5.525, 17.532], [5.557, 4.934, 14.728], [8.424, 7.497, 23.628], [6.663, 5.014, 21.874], [3.756, 5.396, 14.192], [8.412, 0.881, 22.151], [1.413, 6.12, 22.149], [5.057, 5.241, 18.114], [4.907, 2.243, 23.634], [8.32, 7.277, 16.273], [4.919, 7.494, 23.626], [8.414, 4.691, 23.685], [10.163, 5.008, 21.864], [4.989, 6.416, 20.023], [6.669, 8.791, 23.256], [10.16, 3.537, 23.256], [1.415, 9.934, 23.67], [4.754, 3.713, 19.477], [3.054, 9.417, 18.109], [1.498, 1.388, 14.415], [6.368, 2.268, 11.1], [3.16, 6.715, 15.248], [8.891, 2.647, 15.734], [4.143, 2.16, 16.114], [1.478, 10.174, 18.772], [6.524, 9.218, 17.686], [6.695, 0.174, 15.077], [5.797, 3.391, 13.519], [1.434, 8.8, 20.009], [10.354, 8.202, 15.959], [6.513, 7.818, 16.375], [6.677, 8.815, 14.712], [3.478, 1.592, 17.795], [1.573, 6.481, 16.225], [3.153, 1.847, 14.675], [10.154, 6.824, 17.95], [4.961, 6.71, 16.153]]}, "structure_after_r2SCAN": {"cell_angstrom": [10.5, 10.5, 29.0], "elements": "Si O Si O O O O O O Si O O O O Si Si O Si O Si O O O O Si O Si Si O O Si O O Si Si Si O O O Si O Si O O O Si Si Si Si O O O O O O O O O O O Si Si O O Si O O Si O O O O O O O Hf Hf O O Hf O O O Hf O O Hf O Hf O O Hf O Hf O O Hf Hf O O Hf O O Hf O O O O Hf Hf Hf O O O O O Hf O Hf O O O O O O O O Hf Hf O O O Hf Hf Hf O O O O O O Hf Hf O O O Ga O Ga Pr Ga Ga O Ga O O Pr Ga O O O O O O", "tags": "00010100001101010001111001111001111101100101001000011001000111011110001111212111112121212121211111221211212122221112212222211211122122121222122211111111111111111111", "positions_angstrom": [[9.522, 5.212, 6.534], [1.116, 10.161, 7.745], [8.882, 2.516, 6.528], [2.058, 9.55, 11.868], [2.77, 6.05, 5.702], [8.273, 3.202, 12.649], [8.828, 3.955, 5.751], [6.67, 3.954, 9.1], [2.35, 8.626, 5.82], [1.227, 9.735, 6.155], [1.089, 9.966, 14.29], [9.664, 5.476, 12.615], [7.623, 1.512, 6.26], [4.53, 8.422, 10.069], [9.323, 7.994, 6.474], [3.417, 4.394, 9.28], [2.025, 3.406, 5.44], [4.542, 7.228, 8.985], [2.175, 1.933, 7.49], [2.92, 0.261, 11.21], [6.714, 10.108, 10.462], [0.75, 1.808, 9.633], [2.308, 1.698, 11.721], [5.944, 7.46, 8.166], [6.15, 8.318, 6.786], [4.46, 0.008, 11.624], [9.876, 7.033, 12.258], [9.606, 8.01, 9.543], [2.818, 0.278, 9.595], [8.635, 5.38, 7.902], [1.447, 2.0, 6.033], [7.968, 8.005, 9.599], [7.179, 0.938, 13.339], [6.996, 7.708, 13.211], [9.367, 4.074, 11.846], [1.384, 2.741, 10.822], [1.71, 0.561, 5.312], [4.323, 3.099, 9.61], [5.972, 8.305, 12.145], [3.375, 7.465, 6.27], [9.518, 6.581, 5.692], [6.86, 2.335, 12.598], [7.717, 8.217, 6.366], [4.224, 5.774, 9.646], [3.365, 7.484, 7.896], [2.111, 4.739, 6.416], [1.782, 8.85, 13.301], [8.258, 4.146, 8.877], [6.875, 0.624, 7.427], [3.033, 4.495, 7.711], [9.944, 7.774, 7.98], [0.273, 2.395, 14.437], [0.228, 3.235, 11.787], [5.924, 9.937, 6.879], [8.842, 2.826, 8.125], [9.633, 9.6, 10.078], [4.935, 7.755, 5.815], [0.576, 4.932, 6.914], [10.242, 9.147, 5.786], [0.563, 7.705, 13.162], [8.025, 9.655, 9.677], [5.859, 2.646, 9.58], [5.98, 1.523, 8.419], [10.294, 7.104, 10.677], [5.422, 9.326, 11.069], [8.912, 4.382, 10.326], [8.549, 7.875, 12.689], [1.67, 0.915, 8.642], [10.326, 1.927, 6.156], [8.086, 10.448, 8.272], [2.116, 4.059, 10.204], [3.0, 8.145, 14.031], [8.527, 1.082, 19.759], [4.763, 3.797, 16.257], [1.449, 4.575, 23.407], [1.264, 5.366, 17.802], [8.455, 6.02, 21.877], [5.319, 0.494, 15.881], [8.417, 8.947, 19.313], [10.123, 7.776, 19.371], [1.282, 6.212, 19.67], [1.453, 1.045, 19.606], [6.698, 2.184, 21.401], [10.186, 2.603, 19.184], [1.443, 2.131, 23.345], [7.668, 4.522, 15.638], [3.198, 3.427, 22.984], [8.334, 0.156, 15.854], [6.699, 3.434, 22.988], [1.627, 3.568, 18.824], [4.952, 9.826, 23.404], [3.23, 2.374, 19.297], [10.196, 7.427, 21.386], [3.276, 7.67, 19.303], [8.62, 3.605, 19.669], [10.43, 9.398, 17.728], [8.419, 0.01, 17.946], [4.966, -0.092, 17.98], [6.702, 10.154, 21.591], [8.455, 9.832, 23.402], [6.866, 2.657, 19.366], [3.202, 4.898, 21.592], [3.222, 6.08, 17.978], [6.743, 7.751, 19.359], [10.199, 10.153, 21.58], [10.035, 4.142, 17.35], [3.197, 2.177, 21.396], [9.771, 1.516, 17.585], [4.953, 0.768, 21.882], [10.202, 8.681, 22.97], [1.45, 0.765, 21.869], [10.191, 2.181, 21.39], [4.806, 0.982, 19.75], [4.985, 8.831, 19.411], [8.458, 6.435, 19.711], [8.451, 2.139, 23.353], [4.953, 6.016, 21.88], [6.679, 6.201, 13.542], [3.204, 8.679, 22.974], [6.713, 7.432, 21.395], [3.206, 7.425, 21.391], [3.204, 10.15, 21.583], [4.946, 4.578, 23.412], [6.896, 4.155, 18.038], [6.722, 1.213, 17.982], [1.452, 7.384, 23.34], [6.618, 6.55, 17.763], [8.376, 5.392, 17.279], [5.615, 4.812, 14.532], [8.462, 7.388, 23.352], [6.702, 4.905, 21.598], [3.822, 5.248, 13.937], [8.45, 0.772, 21.875], [1.452, 6.012, 21.873], [5.09, 5.133, 17.889], [4.945, 2.134, 23.358], [8.351, 7.134, 16.018], [4.958, 7.385, 23.35], [8.452, 4.582, 23.409], [10.201, 4.899, 21.588], [5.03, 6.312, 19.755], [6.708, 8.682, 22.98], [10.198, 3.428, 22.98], [1.453, 9.826, 23.395], [4.78, 3.605, 19.231], [3.099, 9.31, 17.844], [1.578, 1.282, 14.256], [6.416, 2.217, 11.033], [3.225, 6.58, 14.981], [8.968, 2.516, 15.569], [4.241, 2.046, 15.85], [1.518, 10.056, 18.497], [6.588, 9.108, 17.442], [6.775, 0.029, 14.876], [5.812, 3.15, 13.487], [1.476, 8.687, 19.742], [10.395, 8.075, 15.726], [6.556, 7.688, 16.159], [6.705, 8.679, 14.526], [3.538, 1.48, 17.523], [1.622, 6.387, 15.94], [3.259, 1.681, 14.421], [10.2, 6.681, 17.677], [5.018, 6.568, 15.906]]}, "notes_on_the_results": {"known_limit": "Where our DFT code holds a lanthanide's 4f shell in the core, it uses pslibrary's PAW files with an added f projector. That projector was set by agreement with VASP, so a repeat in VASP isn't wholly independent. "}, "run_times": ["melt and quench of 2 cells with the learned potential PET-MAD, 64 runs (164 atoms): 2,189 to 5,315 s each on 4 vCPUs (AMD EPYC, Intel Xeon).", "r²SCAN relaxation in our DFT code, 127 runs (164 atoms): 112 to 1,288 s each on 16 vCPUs (AMD EPYC, Intel Xeon).", "HSE06 single point in our DFT code, 4 runs (164 atoms): 423 to 804 s each on 16 vCPUs (AMD EPYC, Intel Xeon).", "r²SCAN relaxation in our DFT code (164 atoms): 599 s on 16 vCPUs (AMD EPYC)."]}